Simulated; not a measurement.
{"material": "β-Al₀.₅Ga₁.₅O₃/β-AlIn₀.₂₅Ga₀.₇₅O₃ on β-AlIn₀.₂₅Ga₀.₇₅O₃(001)", "family": "junctions of β-Ga₂O₃'s alloys", "design": {"substrate": "beta-AlIn0.25Ga0.75O3", "face": "001", "first": "beta-Al0.5Ga1.5O3", "second": "beta-AlIn0.25Ga0.75O3"}, "junction": "β-Al₀.₅Ga₁.₅O₃/β-AlIn₀.₂₅Ga₀.₇₅O₃ on β-AlIn₀.₂₅Ga₀.₇₅O₃(001)", "structure": "β-gallia", "substrate": "β-AlIn₀.₂₅Ga₀.₇₅O₃", "face": "(001)", "method": {"program": "dft", "version": "0.2.0 for most permittivities and relaxations of superlattices", "settings": "PAW at 520 eV. Each layer is relaxed in r²SCAN as a strained bulk crystal. Its band edges are those of a dielectric-dependent hybrid, which is PBE0 with its share of exact exchange set once to the inverse of the layer's electronic permittivity in r²SCAN. r²SCAN adds the shifts from a finer k-mesh and from spin–orbit coupling. The potentials at the atoms of an r²SCAN superlattice line up the two layers, whose middles are held while the interfaces relax, and the barriers are the mean of its two interfaces'."}, "check_against_measurements": {"summary": "The barrier for electrons was compared with 10 measured junctions of β-(Al,Ga)₂O₃ on β-Ga₂O₃ (Bhuiyan et al., 2020, 2021 and 2023; Wakabayashi et al., 2018), each a valence offset from photoemission plus measured gaps, with up to 52% Al, which was rounded to eighths. Its mean error was 0.07 eV in a value and 0.12 eV in a change between two junctions, but nine of the ten come from one laboratory and are uncertain by 0.15 to 0.2 eV, and four are on (100), which isn't offered here since its calculated value depends by up to 0.2 eV on where the alloy's cell is cut. The barrier for holes, on which the type of alignment rests, failed its check, and the face's effect, alloys with In or more Al, other substrates and the gaps are unchecked.", "properties": {"barrier for electrons": {"bar": "met", "least_change_taken_as_resolved": "0.2 eV"}}, "failed": {"barrier for holes": "an error in a change of 0.133 eV, against a bar of 0.06 and 0.125 for predicting no change"}}, "warnings": "An alloy is one small ordered cell, the interfaces are undoped, and the atoms don't vibrate. Whether a layer could be grown, or would relax its strain, separate or take another structure, is untested.", "definitions": "The barrier for electrons is the second layer's conduction edge less the first's, and that for holes is the first's valence edge less the second's. Of the four methods, the last is the result, and the only one that the check against measurements speaks of. The substrate only sets the lattice in the plane. Strain is positive under tension, against a lattice that in an alloy is interpolated linearly between calculated ones.", "barriers_from_the_first_layer_into_the_second_eV": {"r²SCAN": {"electrons": 0.147, "holes": 0.014}, "HSE06": {"electrons": 0.104, "holes": 0.034}, "dielectric-dependent hybrid": {"electrons": 0.149, "holes": 0.129}, "that hybrid with spin–orbit coupling": {"electrons": 0.149, "holes": 0.129}}, "calculated_alignment": "straddling (type I)", "layers": [{"material": "β-Al₀.₅Ga₁.₅O₃", "is_an_ordered_model_of_an_alloy": true, "strains_along_the_cell_vectors_in_the_plane_percent": [0.58, 0.47], "principal_strains_in_the_plane_percent": [0.47, 0.58], "strain_along_the_growth_percent": -0.35, "mean_bonds_A": {"Al–O": 1.946, "Ga–O": 1.994, "Ga–O in tetrahedra": 1.846}, "electronic_permittivity_r2scan": 3.56, "share_of_exact_exchange": 0.281, "orbitals_of_the_edges_r2scan": {"valence": {"O 2p": 0.984, "Ga 3d": 0.011}, "conduction": {"O 2s": 0.306, "O 2p": 0.045, "Al 3s": 0.076, "Ga 4s": 0.561, "Ga 4p": 0.011}}, "gap_eV": {"r²SCAN": 3.301, "HSE06": 4.43, "dielectric-dependent hybrid": 5.474, "that hybrid with spin–orbit coupling": 5.475}, "structure_before_relaxing_A": {"symbols": ["O", "O", "O", "O", "O", "O", "O", "O", "O", "O", "O", "O", "Al", "Ga", "Al", "Ga", "Ga", "Ga", "Ga", "Ga"], "cell": [[12.213, 0.0, 0.0], [0.0, 3.021, 0.0], [-1.376692, 0.0, 5.575472]], "positions": [[1.863709, 0.0, 0.613302], [7.970209, 1.5105, 0.613302], [5.703838, 0.0, 1.432896], [11.810338, 1.5105, 1.432896], [9.498537, 0.0, 2.436481], [3.392037, 1.5105, 2.436481], [1.337771, 0.0, 3.138991], [7.444271, 1.5105, 3.138991], [5.13247, 0.0, 4.142576], [-0.97403, 1.5105, 4.142576], [8.972599, 0.0, 4.96217], [2.866099, 1.5105, 4.96217], [7.628299, 0.0, 1.750698], [1.521799, 1.5105, 1.750698], [3.208009, 0.0, 3.824774], [9.314509, 1.5105, 3.824774], [10.831608, 0.0, 1.142972], [4.725108, 1.5105, 1.142972], [0.0047, 0.0, 4.4325], [6.1112, 1.5105, 4.4325]]}, "structure_after_relaxing_A": {"symbols": ["O", "O", "O", "O", "O", "O", "O", "O", "O", "O", "O", "O", "Al", "Ga", "Al", "Ga", "Ga", "Ga", "Ga", "Ga"], "cell": [[12.213, 0.0, 0.0], [0.0, 3.021, 0.0], [-1.403243, 0.0, 5.573435]], "positions": [[1.873739, -0.0, 0.614091], [7.89856, 1.5105, 0.639618], [5.74904, 0.0, 1.440349], [11.819404, 1.5105, 1.445662], [9.416599, 0.0, 2.390905], [3.408282, 1.5105, 2.471262], [1.393158, -0.0, 3.18253], [7.401475, 1.5105, 3.102172], [5.060717, -0.0, 4.133086], [-1.009647, 1.5105, 4.127773], [8.936018, 0.0, 4.959344], [2.911197, 1.5105, 4.933816], [7.582468, -0.0, 1.744775], [1.529354, 1.5105, 1.772171], [3.227289, 0.0, 3.828659], [9.280403, 1.5105, 3.801264], [10.811793, -0.0, 1.152493], [4.739154, 1.5105, 1.14675], [-0.002036, 0.0, 4.420942], [6.070603, 1.5105, 4.426685]]}}, {"material": "β-AlIn₀.₂₅Ga₀.₇₅O₃", "is_an_ordered_model_of_an_alloy": true, "strains_along_the_cell_vectors_in_the_plane_percent": [0.0, 0.0], "principal_strains_in_the_plane_percent": [0.0, 0.0], "strain_along_the_growth_percent": 0.26, "mean_bonds_A": {"In–O": 2.13, "Al–O": 1.952, "Ga–O in tetrahedra": 1.84, "Al–O in tetrahedra": 1.796}, "electronic_permittivity_r2scan": 3.4, "share_of_exact_exchange": 0.294, "orbitals_of_the_edges_r2scan": {"valence": {"O 2p": 0.98, "Al 3p": 0.007}, "conduction": {"O 2s": 0.286, "O 2p": 0.091, "In 5s": 0.165, "Al 3s": 0.138, "Al 3p": 0.008, "Ga 4s": 0.297, "Ga 4p": 0.012}}, "gap_eV": {"r²SCAN": 3.461, "HSE06": 4.567, "dielectric-dependent hybrid": 5.752, "that hybrid with spin–orbit coupling": 5.753}, "structure_before_relaxing_A": {"symbols": ["O", "O", "O", "O", "O", "O", "O", "O", "O", "O", "O", "O", "In", "Al", "Al", "Al", "Ga", "Ga", "Al", "Ga"], "cell": [[12.213, 0.0, 0.0], [0.0, 3.021, 0.0], [-1.3407, 0.0, 5.608994]], "positions": [[1.867668, 0.0, 0.616989], [7.974168, 1.5105, 0.616989], [5.713088, 0.0, 1.441511], [11.819588, 1.5105, 1.441511], [9.514265, 0.0, 2.45113], [3.407765, 1.5105, 2.45113], [1.358035, 0.0, 3.157864], [7.464535, 1.5105, 3.157864], [5.159212, 0.0, 4.167482], [-0.947288, 1.5105, 4.167482], [9.004632, 0.0, 4.992005], [2.898132, 1.5105, 4.992005], [7.6396, 0.0, 1.761224], [1.5331, 1.5105, 1.761224], [3.2327, 0.0, 3.84777], [9.3392, 1.5105, 3.84777], [10.838986, 0.0, 1.149844], [4.732486, 1.5105, 1.149844], [0.033313, 0.0, 4.45915], [6.139813, 1.5105, 4.45915]]}, "structure_after_relaxing_A": {"symbols": ["O", "O", "O", "O", "O", "O", "O", "O", "O", "O", "O", "O", "In", "Al", "Al", "Al", "Ga", "Ga", "Al", "Ga"], "cell": [[12.213, 0.0, 0.0], [0.0, 3.021, 0.0], [-1.361037, 0.0, 5.623855]], "positions": [[1.814339, 0.0, 0.631163], [8.049692, 1.5105, 0.45228], [5.5299, 0.0, 1.360601], [11.905723, 1.5105, 1.499778], [9.663769, 0.0, 2.595006], [3.273381, 1.5105, 2.434654], [1.315947, 0.0, 3.191006], [7.547454, 1.5105, 3.334415], [5.007319, 0.0, 4.082457], [-0.859275, 1.5105, 4.254388], [9.188785, 0.0, 5.036431], [2.840918, 1.5105, 4.886369], [7.609742, 0.0, 1.796691], [1.491339, 1.5105, 1.782598], [3.136424, 0.0, 3.781387], [9.48557, 1.5105, 3.948454], [10.915428, 0.0, 1.206743], [4.534145, 1.5105, 1.057002], [0.049963, 0.0, 4.508423], [6.019066, 1.5105, 4.398702]]}}], "superlattice": {"thicknesses_A": {"β-Al₀.₅Ga₁.₅O₃": 13.9, "β-AlIn₀.₂₅Ga₀.₇₅O₃": 14.1}, "atoms_held": [1, 4, 7, 10, 13, 16, 19, 21, 23, 25, 26, 28, 31, 34, 37, 39, 41, 44, 46, 48, 51, 53, 54, 56, 58, 60, 63, 66, 69, 72, 75, 78, 80, 82, 85, 88, 91, 93, 95, 98], "structure_before_relaxing_A": {"symbols": ["O", "O", "O", "O", "O", "O", "O", "O", "O", "O", "O", "O", "O", "O", "O", "O", "O", "O", "O", "O", "O", "O", "O", "O", "O", "O", "O", "O", "O", "O", "Al", "Al", "Al", "Ga", "Ga", "Ga", "Al", "Al", "Ga", "Ga", "Ga", "Ga", "Ga", "Ga", "Ga", "Ga", "Ga", "Ga", "Ga", "Ga", "O", "O", "O", "O", "O", "O", "O", "O", "O", "O", "O", "O", "O", "O", "O", "O", "O", "O", "O", "O", "O", "O", "O", "O", "O", "O", "O", "O", "O", "O", "In", "In", "Al", "Al", "Al", "Al", "Al", "Al", "Al", "Al", "Ga", "Ga", "Ga", "Ga", "Al", "Al", "Al", "Ga", "Ga", "Ga"], "cell": [[12.213, 0.0, 0.0], [0.0, 3.021, 0.0], [5.3023, 0.0, 27.993225]], "positions": [[1.873739, 0.0, 0.614091], [12.683496, 0.0, 6.187526], [11.280253, 0.0, 11.760961], [7.89856, 1.5105, 0.639618], [6.495317, 1.5105, 6.213053], [5.092074, 1.5105, 11.786488], [5.74904, 0.0, 1.440349], [4.345797, 0.0, 7.013784], [2.942554, 0.0, 12.587219], [11.819404, 1.5105, 1.445662], [10.416161, 1.5105, 7.019097], [9.012918, 1.5105, 12.592532], [9.416599, 0.0, 2.390905], [8.013356, 0.0, 7.96434], [6.610113, 0.0, 13.537775], [3.408282, 1.5105, 2.471262], [2.005039, 1.5105, 8.044697], [12.814796, 1.5105, 13.618132], [1.393158, 0.0, 3.18253], [12.202915, 0.0, 8.755965], [7.401475, 1.5105, 3.102172], [5.998232, 1.5105, 8.675607], [5.060717, 0.0, 4.133086], [3.657474, 0.0, 9.706521], [11.203353, 1.5105, 4.127773], [9.80011, 1.5105, 9.701208], [8.936018, 0.0, 4.959344], [7.532775, 0.0, 10.532779], [2.911197, 1.5105, 4.933816], [13.720954, 1.5105, 10.507251], [7.582468, 0.0, 1.744775], [6.179225, 0.0, 7.31821], [4.775982, 0.0, 12.891645], [1.529354, 1.5105, 1.772171], [12.339111, 1.5105, 7.345606], [10.935868, 1.5105, 12.919041], [3.227289, 0.0, 3.828659], [1.824046, 0.0, 9.402094], [9.280403, 1.5105, 3.801264], [7.87716, 1.5105, 9.374699], [10.811793, 0.0, 1.152493], [9.40855, 0.0, 6.725928], [8.005307, 0.0, 12.299363], [4.739154, 1.5105, 1.14675], [3.335911, 1.5105, 6.720185], [14.145668, 1.5105, 12.29362], [12.210964, 0.0, 4.420942], [10.807721, 0.0, 9.994377], [6.070603, 1.5105, 4.426685], [4.66736, 1.5105, 10.00012], [9.838713, 0.0, 17.376678], [8.477676, 0.0, 23.000533], [3.861066, 1.5105, 17.197795], [14.713029, 1.5105, 22.82165], [13.554274, 0.0, 18.106116], [12.193237, 0.0, 23.729971], [7.717097, 1.5105, 18.245293], [6.35606, 1.5105, 23.869148], [5.475143, 0.0, 19.340521], [16.327106, 0.0, 24.964376], [11.297755, 1.5105, 19.180169], [9.936718, 1.5105, 24.804024], [10.701358, 0.0, 14.312666], [9.340321, 0.0, 19.936521], [7.979284, 0.0, 25.560376], [4.719865, 1.5105, 14.456075], [15.571828, 1.5105, 20.07993], [14.210791, 1.5105, 25.703785], [14.39273, 0.0, 15.204117], [13.031693, 0.0, 20.827972], [11.670656, 0.0, 26.451827], [8.526136, 1.5105, 15.376048], [7.165099, 1.5105, 20.999903], [5.804062, 1.5105, 26.623758], [6.361196, 0.0, 16.158091], [5.000159, 0.0, 21.781946], [15.852122, 0.0, 27.405801], [12.226329, 1.5105, 16.008029], [10.865292, 1.5105, 21.631884], [9.504255, 1.5105, 27.255739], [15.634116, 0.0, 18.542206], [14.273079, 0.0, 24.166061], [9.515713, 1.5105, 18.528113], [8.154676, 1.5105, 24.151968], [12.521835, 0.0, 14.903047], [11.160798, 0.0, 20.526902], [9.799761, 0.0, 26.150757], [6.657981, 1.5105, 15.070114], [5.296944, 1.5105, 20.693969], [16.148907, 1.5105, 26.317824], [6.726802, 0.0, 17.952258], [5.365765, 0.0, 23.576113], [12.558519, 1.5105, 17.802517], [11.197482, 1.5105, 23.426372], [9.435374, 0.0, 15.630083], [8.074337, 0.0, 21.253938], [6.7133, 0.0, 26.877793], [3.191477, 1.5105, 15.520362], [14.04344, 1.5105, 21.144217], [12.682403, 1.5105, 26.768072]]}, "structure_after_relaxing_A": {"symbols": ["O", "O", "O", "O", "O", "O", "O", "O", "O", "O", "O", "O", "O", "O", "O", "O", "O", "O", "O", "O", "O", "O", "O", "O", "O", "O", "O", "O", "O", "O", "Al", "Al", "Al", "Ga", "Ga", "Ga", "Al", "Al", "Ga", "Ga", "Ga", "Ga", "Ga", "Ga", "Ga", "Ga", "Ga", "Ga", "Ga", "Ga", "O", "O", "O", "O", "O", "O", "O", "O", "O", "O", "O", "O", "O", "O", "O", "O", "O", "O", "O", "O", "O", "O", "O", "O", "O", "O", "O", "O", "O", "O", "In", "In", "Al", "Al", "Al", "Al", "Al", "Al", "Al", "Al", "Ga", "Ga", "Ga", "Ga", "Al", "Al", "Al", "Ga", "Ga", "Ga"], "cell": [[12.213, 0.0, 0.0], [0.0, 3.021, 0.0], [5.3023, 0.0, 27.993225]], "positions": [[1.838296, 0.0, 0.541203], [12.683496, 0.0, 6.187526], [11.250372, -0.0, 11.78338], [7.874464, 1.5105, 0.646467], [6.495317, 1.5105, 6.213053], [5.137458, 1.5105, 11.806444], [5.73971, 0.0, 1.407085], [4.345797, 0.0, 7.013784], [2.983072, 0.0, 12.624176], [11.823383, 1.5105, 1.49734], [10.416161, 1.5105, 7.019097], [8.990876, 1.5105, 12.585346], [9.411814, -0.0, 2.384564], [8.013356, 0.0, 7.96434], [6.670751, 0.0, 13.630601], [3.399738, 1.5105, 2.444325], [2.005039, 1.5105, 8.044697], [12.798098, 1.5105, 13.601371], [1.394851, 0.0, 3.172331], [12.202915, 0.0, 8.755965], [7.396822, 1.5105, 3.101322], [5.998232, 1.5105, 8.675607], [5.058478, 0.0, 4.119048], [3.657474, 0.0, 9.706521], [11.197143, 1.5105, 4.146149], [9.80011, 1.5105, 9.701208], [8.936018, 0.0, 4.959344], [7.523701, -0.0, 10.536418], [2.911197, 1.5105, 4.933816], [13.733656, 1.5105, 10.520126], [7.572562, -0.0, 1.757849], [6.179225, 0.0, 7.31821], [4.845819, 0.0, 12.934803], [1.533334, 1.5105, 1.726893], [12.339111, 1.5105, 7.345606], [10.890034, 1.5105, 12.945856], [3.214079, -0.0, 3.820329], [1.824046, 0.0, 9.402094], [9.28531, 1.5105, 3.802118], [7.87716, 1.5105, 9.374699], [10.833612, 0.0, 1.167983], [9.40855, 0.0, 6.725928], [7.99237, -0.0, 12.307312], [4.724335, 1.5105, 1.117745], [3.335911, 1.5105, 6.720185], [14.168337, 1.5105, 12.304025], [12.210964, 0.0, 4.420942], [10.806427, -0.0, 10.007575], [6.070603, 1.5105, 4.426685], [4.67547, 1.5105, 10.015662], [9.812733, -0.0, 17.364428], [8.477676, 0.0, 23.000533], [3.90765, 1.5105, 17.192368], [14.713029, 1.5105, 22.82165], [13.554274, 0.0, 18.106116], [12.1895, 0.0, 23.717824], [7.717097, 1.5105, 18.245293], [6.364258, 1.5105, 23.879807], [5.475143, 0.0, 19.340521], [16.310525, -0.0, 24.944731], [11.297755, 1.5105, 19.180169], [9.952685, 1.5105, 24.823798], [10.727276, -0.0, 14.374176], [9.340321, 0.0, 19.936521], [8.006249, 0.0, 25.573802], [4.708105, 1.5105, 14.290127], [15.571828, 1.5105, 20.07993], [14.200398, 1.5105, 25.735181], [14.446955, 0.0, 15.265031], [13.031693, 0.0, 20.827972], [11.725103, 0.0, 26.471248], [8.474302, 1.5105, 15.319816], [7.165099, 1.5105, 20.999903], [5.774814, 1.5105, 26.591457], [6.32342, -0.0, 16.120686], [5.000159, 0.0, 21.781946], [15.809531, -0.0, 27.370423], [12.254776, 1.5105, 16.022295], [10.865292, 1.5105, 21.631884], [9.598627, 1.5105, 27.317131], [15.634116, 0.0, 18.542206], [14.248708, -0.0, 24.176534], [9.515713, 1.5105, 18.528113], [8.174318, 1.5105, 24.158696], [12.594556, 0.0, 14.940933], [11.160798, 0.0, 20.526902], [9.845015, 0.0, 26.194505], [6.571975, 1.5105, 15.007389], [5.296944, 1.5105, 20.693969], [16.121001, 1.5105, 26.288098], [6.714701, 0.0, 17.929171], [5.365765, 0.0, 23.576113], [12.567776, 1.5105, 17.81073], [11.197482, 1.5105, 23.426372], [9.391088, -0.0, 15.625382], [8.074337, 0.0, 21.253938], [6.690919, 0.0, 26.817557], [3.270719, 1.5105, 15.488164], [14.04344, 1.5105, 21.144217], [12.71025, 1.5105, 26.876052]]}}, "run_times": ["r²SCAN relaxation of a strained layer in the DFT code, 2 runs (20 atoms): 25 to 32 s each on 16 vCPUs (AMD EPYC, Intel Xeon).", "r²SCAN bands and permittivity of a strained layer in the DFT code, 2 runs (20 atoms): 90 to 134 s each on 16 vCPUs (AMD EPYC, Intel Xeon).", "r²SCAN, HSE06, dielectric-dependent hybrid and spin–orbit levels of a strained layer in the DFT code, 2 runs (20 atoms): 78 to 149 s each on 16 vCPUs (AMD EPYC).", "r²SCAN relaxation of the superlattice (100 atoms): 90 s on 16 vCPUs (AMD EPYC)."]}